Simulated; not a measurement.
{"formula": "MgAu2F8", "space_group": "P2_1/c", "property": "point defect", "of": {"defect": "Mg on Au's site"}, "method": {"name": "r²SCAN supercell at one k-point, searched from several starting structures in PBEsol, corrected for its size, and set against HSE06's band edges", "program": "VASP 6.6.1, with our DFT code for the band edges and the permittivity, and pydefect 0.10.1 for the correction"}, "notes": ["Charges from +1 to −1 were calculated, in a supercell of 88 atoms whose images lie 11.1 Å apart. There, at one mean-value k-point, away from Γ, VASP relaxed eight defect structures with PBEsol, and then, with r²SCAN, the best at each charge that the defect held. A relaxation stops, often at its first step in the second functional, once it is predicted to gain under 4 meV more in the first or 8 meV in the second, and that gain is counted. One that runs out of steps may have up to 50 meV left. The size correction (after Kumagai and Oba) uses a static permittivity of 3.8 to 4.9 by axis.", "The band edges are HSE06's, by our DFT code, 4.2 eV apart. Aligned by the mean electrostatic potential, HSE06's valence-band top lies 1.04 eV below r²SCAN's, and its conduction-band bottom 0.67 eV above r²SCAN's, whose gap is 2.47 eV with the supercell's settings. These values leave out spin–orbit coupling, which narrows the ground state's gap by 0.14 eV. Unless it is said below, a deep level stays put while those edges move, so its depth changes by that edge's shift.", "Only the nearest neighbours are listed, so longer bonds may be left out.", "The remaining notes are on the crystal's structure and ground state.", "In our tests on compounds of Rh, Ir, Pd, Pt or Au with oxygen or a halogen, the gap in r²SCAN was typically 30 to 50% narrower than HSE06's, which may itself be too wide.", "With spin–orbit coupling a gap in r²SCAN is usually too narrow, so it needn't be nearer the real one than the gap without."], "caution": "Some of these results are doubtful; see the notes after them.", "structure": {"cell": {"a": 5.494, "b": 5.543, "c": 10.694, "beta": 109.55}, "sites": [["Mg", "2a", 0, 0, 0], ["Au", "4e", 0.3715, 0.206, 0.3363], ["F", "4e", 0.0739, 0.0986, 0.19], ["F", "4e", 0.1671, 0.2109, 0.4553], ["F", "4e", 0.3251, 0.6866, 0.521], ["F", "4e", 0.4287, 0.6974, 0.2788]], "relaxed_in": "r²SCAN", "starting_structure": "a measured one from the Crystallography Open Database"}, "values": {"stable_charges": null, "transition_levels": null, "formation_energy_with_fermi_level_at_valence_band_top_eV": null, "formation_energy_with_fermi_level_in_mid_gap_eV": null}, "ground_state": {"method": "r²SCAN", "program": "our DFT code", "energy_above_hull_meV_per_atom": 0, "magnetic_order": "none"}, "notes_on_the_results": {"notes": ["The defect's levels aren't settled, since at a charge of +1 a run didn't finish or didn't settle.", "The study goes on without counting those runs of the defect, so none of the numbers below is settled. That leaves no calculated state at a charge of +1, though one there may be stable. It may lie far lower, so any formation energy below may be far too high, and any charge beyond those that were calculated is a guess. As the Fermi level rises through the gap, the defect's charge goes from 0 to −1. (0/−1) lies 2.06 eV above the valence-band top and 2.13 eV below the conduction-band bottom. A missing state could only deepen the acceptor level.", "At a charge of −1, it has 5 F at 1.90 to 2.27 Å, where Au had 4 F at 1.90 to 1.96 Å. At a charge of 0, with one unpaired electron and 79% of the atoms' spin on one Au and one F, it has 5 F at 1.88 to 2.13 Å, where Au had 4 F at 1.90 to 1.96 Å, and 2 F atoms have moved 0.5 to 0.7 Å off their sites.", "Formation energy, not settled: 2.04 eV with the Fermi level in mid-gap (2.07 eV at the valence-band top and −0.05 eV at the conduction-band bottom), under the conditions of growth that favour the defect most, with chemical potentials, counted from the elements at 0 K, of −9.33 eV for Mg and −1.52 eV for Au, in equilibrium with F₂ gas at 1000 K and 1 bar and solid MgF₂ from the Materials Project. Under the conditions that favour it least, it costs 0.84 eV more. Where the energy is below zero, the defect would form until it had moved the Fermi level.", "At a charge of 0 the defect can capture an electron from the conduction-band bottom, which frees 2.13 eV. Its luminescence isn't settled, since its levels aren't, so these numbers are only for information. The atoms then move, by 5.6 amu^½ Å in mass-weighted distance, and give 1.18 eV to phonons, so the emission peaks at 0.95 eV. Of that relaxation, 0.23 eV is the correction for the cell's size, mostly for the ions' polarisation beyond it. The motion and its forces are only those within the cell. By the forces that set off that motion, the phonons' mean energy is 40 meV, and so the Huang–Rhys factor is 29. That makes the band 0.51 eV wide at half its height in the cold, and 0.63 eV at 300 K. The two states' parabolas cross 0.19 eV up, which is the classical barrier to capture without light. Any error in HSE06's gap passes into these energies.", "At a charge of +1 at least one starting structure didn't settle, or rearranged the whole cell, and is left out.", "The remaining notes are on the crystal's structure and ground state.", "Learned potentials relaxed some other structures of this formula and put them higher, and DFT didn't calculate them, so one may still be lower."], "on_the_method": {"known_error": "This sort of defect wasn't checked systematically, but donors' levels deeper than 0.1 eV were 0.4 eV from measured ones on average, and anion vacancies' 0.6 eV; formation energies were 0.5 eV off for Schottky and Frenkel pairs, nearly all in halides, and a like calculation of neutral oxygen vacancies was 0.8 eV off."}}, "run_times": {"this_property": ["Our DFT code, r²SCAN single point (22 atoms, 36 k-points): 12 s on 4 vCPUs (AMD EPYC).", "Our DFT code, HSE06 single point with band energies (22 atoms, 36 k-points, bands at 4 k-points): 2.1 min on 16 vCPUs (AMD EPYC).", "Our DFT code, r²SCAN single point with band energies (22 atoms, 72 k-points, bands at 4 k-points): 19 s on 4 vCPUs (AMD EPYC).", "Our DFT code, r²SCAN DFPT Γ-point phonons, permittivity and Born charges with their ground state (22 atoms, 48 k-points, further k-points of its own for the field's response): 86 s on 16 vCPUs (AMD EPYC).", "pydefect, finite-size charge corrections, 7 runs: 2 to 3 s each on 4 vCPUs, summing to 15 s.", "Its runs, timed or not, include those on the perfect crystal, and any on an element, but not those behind its hull of competing phases."]}}